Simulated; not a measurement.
{"formula": "YScRu4", "space_group": "F-43m", "property": "relaxed structure and formation energy", "method": {"name": "r²SCAN", "program": "dft", "known_error": "On alloys and other crystals with few anions or none in our tests, it missed measured formation enthalpies by 0.05 eV per atom and volumes by 1.5% on average. Its competing phases and elements may have used any of our builds. Put on one zero, their energies agreed within 0.13 meV per atom in nine of ten, but about one magnetic run in fifty ended in another state."}, "notes": ["A learned potential took the relaxation's first steps, and DFT finished it. No distortion of lower symmetry was looked for, except any that an order of spins or orbitals brings, so the crystal may be unstable against one.", "The hull is built from a list of measured and predicted phases of these elements, in the same method. Most of those were relaxed by a learned potential and then loosely by DFT, which in a few left the potential's cell as it was.", "In our tests the cohesive energies of 22 transition metals missed by 0.4 eV per atom on average, and a compound carries its elements' errors in proportion.", "The states at the Fermi level are averaged over about 0.1 eV.", "The formation energy is relative to hcp Y (ferromagnetic in r²SCAN, unlike the real metal; the moments lower that metal by about 40 meV per Y atom), hcp Sc (ferromagnetic in r²SCAN, unlike the real metal; the moments lower that metal by about 40 meV per Sc atom) and hcp Ru.", "Our list of phases has no other structure of this formula, so none was compared."], "caution": "Some of these results are doubtful; see the notes after them.", "structure": {"cell": {"a": 7.407}, "sites": [["Y", "4a", 0, 0, 0], ["Sc", "4c", 0.25, 0.25, 0.25], ["Ru", "16e", 0.6246, 0.6246, 0.6246]], "relaxed_in": "r²SCAN", "before_relaxation": {"source": "a calculated one from the Alexandria database", "space_group": "F-43m", "cell": {"a": 7.454}, "sites": [["Y", "4a", 0, 0, 0], ["Sc", "4c", 0.25, 0.25, 0.25], ["Ru", "16e", 0.6247, 0.6247, 0.6247]]}}, "values": {"formation_energy_eV_per_atom": -0.312, "energy_above_hull_meV_per_atom": 48, "cohesive_energy_eV_per_atom": 5.87, "band_gap_eV": 0.0, "states_at_fermi_level_per_eV_per_atom": 0.84, "unenhanced_sommerfeld_coefficient_mJ_per_K2_per_mol_of_atoms": 1.98, "density_g_per_cm3": 8.8, "volume_Å3_per_atom": 16.93, "magnetic_order": "ferromagnetic", "kind_of_order_is_decided_in_this_method": false, "net_moment_μB_per_formula_unit": 0.62, "dimensions_of_bonding": 3, "is_polar": false, "nearest_neighbours_Å": {"Ru–Ru": 2.61, "Sc–Ru": 3.07, "Y–Ru": 3.07}, "neighbours": {"Y": "12 Ru at 3.07 Å and 4 Sc at 3.21 Å", "Sc": "12 Ru at 3.07 Å and 4 Y at 3.21 Å", "Ru": "6 Ru (3 at 2.61 and 3 at 2.63 Å), 3 Sc at 3.07 Å and 3 Y at 3.07 Å [icosahedron]"}, "lowest_mixture_of_other_formulas": [{"formula": "ScRu2", "space_group": "P6_3/mmc", "share_of_atoms": 0.5, "formation_energy_eV_per_atom": -0.404, "structure_is_from": "the Materials Project"}, {"formula": "YRu2", "space_group": "P6_3/mmc", "share_of_atoms": 0.5, "formation_energy_eV_per_atom": -0.314, "structure_is_from": "the Materials Project"}], "energy_above_that_mixture_meV_per_atom": 48}, "notes_on_the_results": {"notes": ["The magnetic order is undecided, since the lowest states are too close to rank with confidence. DFT often gives a metal weak moments that the real one lacks, so this one's may not be real."]}, "run_times": {"relaxation_and_ground_state": ["The learned potential PET-MAD, first guess at the structure, which DFT may not use (6 atoms): 11 s on 4 vCPUs (Intel Xeon).", "r²SCAN single point, 10 runs: from 7 s (6 atoms, 432 k-points, light settings) to 86 s (12 atoms, 256 k-points, spin-polarised, light settings) on 4 vCPUs, summing to 6.0 min.", "r²SCAN single point, 2 runs (12 atoms, spin-polarised): 17 s (512 k-points) and 26 s (216 k-points, light settings) on 16 vCPUs (AMD EPYC).", "r²SCAN relaxation (6 atoms, 7×7×7 k-mesh, spin-polarised, 4 steps): 13 s on 4 vCPUs (AMD EPYC).", "r²SCAN single point with band energies (6 atoms, 1,024 k-points, bands at 83 k-points, spin-polarised): 32 s on 4 vCPUs (AMD EPYC).", "Together these used 39 vCPU-minutes."]}}